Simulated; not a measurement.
{"formula": "Ba2MnO3", "space_group": "C2/c", "property": "surface energy and band edges", "of": {"face": "(0 1 0)", "termination": "half a plane of Mn4O2, with 2 O at 1.18 Å beneath it as cut"}, "method": {"name": "r²SCAN+U (U = 1.7 eV on Mn) on a slab, with HSE06 for the band edges that are marked so", "program": "dft", "known_error": "Magnets with a gap are untested, and on ten faces of other crystals ionisation energies were on average 0.8 eV too low in r²SCAN and 0.4 eV off in HSE06, and up to 1.7 and 1.1 too low. No slab in those tests had a U."}, "notes": ["The slab was started in the crystal's magnetic order, and no other was tried at the face.", "The band edges are the crystal's own, and leave out the face's states in the gap.", "The moments are sizes, for each element's outermost atoms, however deep those lie. Each is within a sphere whose radius is about 0.4 of its atom's shortest bond, so a change in that bond at the face changes the value by that alone.", "The cut leaves half of one plane on each side, and a face that ends in a whole plane can have very different values.", "The cut breaks 10.8 Ba–O (2.74 to 2.93 Å) and 5.4 Mn–O (2.03 Å) bonds per nm², for the two new faces together.", "With a U, the d or f electrons at a face may have several states, and no other was sought.", "The slab is bare and stoichiometric. A learned potential (PET-OMat) chose its cut and starting positions, from which r²SCAN+U relaxed it, with its middle held. A reconstruction may have been missed.", "The remaining notes are on the crystal's structure and ground state.", "A measured crystal that otherwise matches it is reported with a distortion to a lower symmetry, which the calculated one lacks.", "In our tests on oxides of divalent Mn or Ni, the gap in r²SCAN with a U was mostly too narrow, by up to 1.8 eV.", "r²SCAN+U can choose the wrong magnetic order, or give one to a crystal that really has none."], "structure": {"cell": {"a": 5.825, "b": 11.6, "c": 12.696, "beta": 93.76}, "sites": [["Ba", "8f", 0.2292, 0.2056, 0.3498], ["Ba", "8f", 0.2353, 0.1052, 0.9262], ["Mn", "8f", 0.2156, 0.4967, 0.8323], ["O", "4e", 0, 0.005, 0.25], ["O", "4e", 0, 0.3929, 0.25], ["O", "8f", 0.1842, 0.3268, 0.8683], ["O", "8f", 0.2276, 0.0979, 0.5357]], "relaxed_in": "r²SCAN+U (U = 1.7 eV on Mn)", "starting_structure": "a measured one from the Crystallography Open Database", "slab": {"atoms": 72, "thickness_A": 17.4, "surface_cell": {"a": 5.83, "b": 12.7, "gamma": 86.2}}}, "values": {"surface_energy_J_per_m2": 0.78, "ionisation_energy_eV": 3.25, "electron_affinity_eV": 0.51, "ionisation_energy_hse06_eV": 3.67, "electron_affinity_hse06_eV": 0.18, "gap_at_face_eV": 1.61, "empty_surface_states_below_conduction_bottom_eV": 1.13, "tensile_surface_stress_averaged_over_directions_N_per_m": 0.8, "outer_atoms_move_out_from_slab_middle_A": {"Mn": -0.23, "O": -0.02}, "moment_within_spheres_of_topmost_atoms_μB": {"Mn": 3.69}, "their_moment_within_spheres_in_the_crystal_μB": {"Mn": 3.85}}, "ground_state": {"method": "r²SCAN+U", "program": "dft", "energy_above_hull_meV_per_atom": 0, "magnetic_order": "antiferromagnetic"}, "notes_on_the_results": {"notes": ["Another cut of this face gives 0.65 J/m².", "The remaining notes are on the crystal's structure and ground state.", "The crystal's relaxation began in space group Cc with 24 atoms in the primitive cell, and ended within 0.03 Å of the higher symmetry of space group C2/c."]}, "run_times": {"this_property": ["The learned potential PET-OMat, first guess at the structure, which DFT may not use (24 atoms): 9 s on 4 vCPUs (Intel Xeon).", "The learned potential PET-OMat, screening and relaxations of candidate slabs, 4 runs: from 74 s (at most 96 atoms, 1 face) to 11 min (at most 96 atoms, 16 faces) on 16 vCPUs (AMD EPYC), summing to 18 min.", "r²SCAN+U relaxation in a fixed cell, 8 runs (spin-polarised, cell with vacuum): from 34 s (24 atoms, 9 k-points, 6 steps) to 6.7 min (144 atoms, 4 k-points, 6 steps) on 16 vCPUs (AMD EPYC), summing to 19 min.", "r²SCAN+U single point, 15 runs (spin-polarised): from 15 s (24 atoms, 6 k-points, cell with vacuum) to 4.1 min (144 atoms, 4 k-points, cell with vacuum) on 16 vCPUs (AMD EPYC), summing to 15 min.", "r²SCAN+U single point with band energies, 5 runs (spin-polarised): from 18 s (24 atoms, 24 k-points, bands at 1 k-point) to 13 min (144 atoms, 4 k-points, bands at 12 k-points, cell with vacuum) on 16 vCPUs (AMD EPYC), summing to 26 min.", "HSE06 single point with band energies (24 atoms, 24 k-points, bands at 1 k-point, spin-polarised): 1.7 min on 16 vCPUs (AMD EPYC).", "HSE06 single point, 4 runs (spin-polarised, cell with vacuum): from 70 s (24 atoms, 6 k-points) to 5.5 min (96 atoms, 2 k-points) on 16 vCPUs (AMD EPYC), summing to 11 min.", "Together these used 24 vCPU-hours.", "These runs were for 4 cuts of its faces together."]}}